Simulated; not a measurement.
{"formula": "Zr2AuAl", "space_group": "Pmmm", "property": "electric field gradients and quadrupole couplings", "method": {"name": "r²SCAN", "program": "dft", "known_error": "These runs use's own PAW data, which differ from the ground state's."}, "notes": ["The gradients are for atoms at rest. Vzz is the tensor's principal value of largest size. A coupling is the size of eQVzz/h, for the isotope's tabulated quadrupole moment Q (Stone, IAEA, INDC(NDS)-0833, 2021).", "Spin–orbit coupling is left out, which can move the gradients at and beside Au. In our tests it moved some heavy elements' by next to nothing, and Bi's in Bi₂Se₃ by over half."], "caution": "Some of these results are doubtful; see the notes after them.", "values": {"sites": {"Zr": {"Vzz_1e21_V_per_m2": -4.8, "asymmetry": 0.67, "isotope": "91Zr", "quadrupole_coupling_size_MHz": 20.4, "highest_NQR_line_MHz": 5.71}, "Au": {"Vzz_1e21_V_per_m2": -19.0, "asymmetry": 0.95, "Vzz_axis": "along b", "isotope": "197Au", "quadrupole_coupling_size_MHz": 252, "highest_NQR_line_MHz": 143}, "Al": {"Vzz_1e21_V_per_m2": -2.33, "asymmetry": 0.18, "isotope": "27Al", "quadrupole_coupling_size_MHz": 8.25, "highest_NQR_line_MHz": 2.46}}}, "structure": {"cell": {"a": 3.237, "b": 4.145, "c": 5.755}, "sites": [["Zr", "2q", 0, 0, 0.2501], ["Au", "1f", 0.5, 0.5, 0], ["Al", "1h", 0.5, 0.5, 0.5]], "relaxed_in": "r²SCAN", "starting_structure": "a calculated one from the Alexandria database"}, "ground_state": {"method": "r²SCAN", "program": "dft", "energy_above_hull_meV_per_atom": 69, "magnetic_order": "none"}, "notes_on_the_results": {"notes": ["By Löwdin's projections in the DFT code, Au's d orbitals hold 9.51 electrons, and dxy + dx²−y² − (dxz + dyz)/2 − dz² is +0.03, with z along the axis of Vzz. These counts move charge from anions to cations, so they compare only between sites with like neighbours, and to about 0.03 electron. A positive imbalance makes Vzz more positive, but uneven p orbitals, which aren't counted, often outweigh it.", "The gradient at Au is less sure than the known error says. Those of linear gold(I) were 11 to 38% too small, and those of square-planar gold(III) up to 1.9 mm/s off, most of all where the measured one is near zero.", "At Zr and Al, a coarser mesh of k-points may change the gradient by up to a quarter, or by 0.04 × 10²¹ V/m² where it is small.", "Where the asymmetry is near 1, Vzz's sign and axis say little."]}, "run_times": {"this_property": ["r²SCAN single point with electric field gradients (4 atoms, 12,768 k-points): 12 min on 4 vCPUs (Intel Xeon).", "r²SCAN single point with electric field gradients on a coarser k-mesh as a check (4 atoms, 5,040 k-points): 79 s on 4 vCPUs (Intel Xeon).", "r²SCAN single point (4 atoms, 2,560 k-points): 32 s on 4 vCPUs (Intel Xeon).", "Together these used 55 vCPU-minutes."]}}